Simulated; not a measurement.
{"formula": "Rb2TiCl2F4", "space_group": "C2/m", "property": "relaxed structure and formation energy", "method": {"name": "r²SCAN", "program": "dft", "known_error": "On oxides and halides in our tests, it missed measured formation enthalpies by 0.07 eV per atom and volumes by 1% on average. Its competing phases and elements may have used any of our builds. Put on one zero, their energies agreed within 0.13 meV per atom in nine of ten, but about one magnetic run in fifty ended in another state."}, "notes": ["A learned potential took the relaxation's first steps, and DFT finished it. No distortion of lower symmetry was looked for, except any that an order of spins or orbitals brings, so the crystal may be unstable against one.", "The hull is built from a list of measured and predicted phases of these elements, in the same method. Most of those were relaxed by a learned potential and then loosely by DFT, which in a few left the potential's cell as it was.", "In our tests the cohesive energies of 22 transition metals missed by 0.4 eV per atom on average, and a compound carries its elements' errors in proportion.", "The formation energy is relative to bcc Rb, ω-Ti (lower in r²SCAN than its usual form), Cl₂ molecules and F₂ molecules.", "Our list of phases has no other structure of this formula, so none was compared.", "The gap of a halide in r²SCAN is typically 25 to 35% too narrow, by our tests."], "values": {"formation_energy_eV_per_atom": -3.037, "energy_above_hull_meV_per_atom": 29, "cohesive_energy_eV_per_atom": 4.4, "band_gap_eV": 3.71, "gap_is_direct": false, "least_direct_gap_eV": 3.76, "density_g_per_cm3": 3.19, "volume_Å3_per_atom": 21.18, "magnetic_order": "none", "dimensions_of_bonding": 3, "is_polar": false, "nearest_neighbours_Å": {"Ti–F": 1.85, "Ti–Cl": 2.41, "Rb–F": 2.92}, "neighbours": {"Rb": "6 F (2 at 2.92, 2 at 2.95 and 2 at 3.66 Å), 4 Cl (2 at 3.24, 1 at 3.34 and 1 at 3.36 Å) and 1 Rb at 3.63 Å [2 more F at 4.05 Å]", "Ti": "4 F at 1.85 Å and 2 Cl at 2.41 Å [TiF₄Cl₂ octahedron]", "Cl": "1 Ti at 2.41 Å and 4 Rb (2 at 3.24, 1 at 3.34 and 1 at 3.36 Å)", "F": "1 Ti at 1.85 Å and 3 Rb (1 at 2.92, 1 at 2.95 and 1 at 3.66 Å)"}, "shortest_distances_of_other_pairs_Å": {"Rb–Ti": 3.97}, "lowest_mixture_of_other_formulas": [{"formula": "Rb2TiF6", "space_group": "P-3m1", "share_of_atoms": 0.667, "formation_energy_eV_per_atom": -3.539, "structure_is_by_analogy": true}, {"formula": "Rb2TiCl6", "space_group": "Fm-3m", "share_of_atoms": 0.333, "formation_energy_eV_per_atom": -2.118, "structure_is_from": "the Materials Project"}], "energy_above_that_mixture_meV_per_atom": 29}, "structure": {"cell": {"a": 12.087, "b": 6.173, "c": 5.116, "beta": 93.04}, "sites": [["Rb", "4i", 0.3612, 0, 0.346], ["Ti", "2a", 0, 0, 0], ["Cl", "4i", 0.1817, 0, 0.8263], ["F", "8j", 0.0461, 0.2165, 0.2323]], "relaxed_in": "r²SCAN", "before_relaxation": {"source": "a calculated one from the Alexandria database", "space_group": "C2/m", "cell": {"a": 12.364, "b": 6.215, "c": 5.264, "beta": 93}, "sites": [["Rb", "4i", 0.359, 0, 0.3515], ["Ti", "2a", 0, 0, 0], ["Cl", "4i", 0.1804, 0, 0.8379], ["F", "8j", 0.0437, 0.217, 0.2306]]}}, "notes_on_the_results": {"notes": ["No moments survive from a start with parallel spins.", "The band gap is indirect, from the zone-boundary point k = (1, 0, 0) to Γ. The least direct gap lies at a point near k = (0.44, 0, 0). Here k is in the reciprocal axes of the conventional cell."]}, "run_times": {"relaxation_and_ground_state": ["The learned potential PET-MAD, first guess at the structure, which DFT may not use (9 atoms): 11 s on 4 vCPUs (AMD EPYC).", "r²SCAN single point, 2 runs (9 atoms): 10 s (48 k-points, spin-polarised) and 13 s (192 k-points) on 4 vCPUs (Intel Xeon).", "r²SCAN relaxation (9 atoms, 48 k-points, 6 steps): 8 s on 4 vCPUs (Intel Xeon).", "r²SCAN single point with band energies, 2 runs (9 atoms, 48 k-points): 10 s (bands at 103 k-points) and 12 s (bands at 91 k-points) on 4 vCPUs (Intel Xeon).", "Together these used 4.3 vCPU-minutes."]}}